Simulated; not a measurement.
{"formula": "LaY3N4", "space_group": "P2/c", "property": "lattice thermal conductivity", "of": {"temperature_K": 300}, "method": {"name": "harmonic phonons by finite displacements in r²SCAN", "program": "Our DFT code for the forces and phonopy 4.13 for the interpolation, with our own scripts for the force constants and sums", "known_error": "In our tests of r²SCAN, 11 of 136 crystals with a measured structure had an imaginary mode, and in 7 crystals whose lowest mode was at 20i to 73i cm⁻¹, VASP's lay within 9 cm⁻¹ of it."}, "caution": "Some of these results are doubtful; see the notes after them.", "values": {"conductivity_W_per_m_K": null}, "structure": {"cell": {"a": 6.129, "b": 7.083, "c": 6.119, "beta": 109.52}, "sites": [["La", "2e", 0, 0.1265, 0.25], ["Y", "2e", 0, 0.6212, 0.25], ["Y", "2f", 0.5, 0.3769, 0.25], ["Y", "2f", 0.5, 0.8692, 0.25], ["N", "4g", 0.2522, 0.3808, 0.5077], ["N", "4g", 0.2628, 0.1343, 0.9966]], "relaxed_in": "r²SCAN", "starting_structure": "a calculated one from the Alexandria database"}, "ground_state": {"method": "r²SCAN", "program": "our DFT code", "energy_above_hull_meV_per_atom": 44, "magnetic_order": "none"}, "notes_on_the_results": {"notes": ["No conductivity was calculated, since the Boltzmann equation needs every phonon to be real.", "There are imaginary modes at 1 of the 8 wavevectors that were calculated. The lowest calculated mode is 51i cm⁻¹ at Γ. It has 84% of its kinetic energy on N and 11% on Y. N moves furthest. So the crystal would distort at 0 K, unless zero-point motion prevents it. Heat can make such a structure stable, which harmonic phonons can't show.", "The remaining notes are on the crystal's structure and ground state.", "At its size, the gap in r²SCAN is typically 20 to 40% too narrow, by our tests, and can be under half the real one."]}, "run_times": {"this_property": ["Our DFT code, r²SCAN single point, 115 runs: from 13 s (16 atoms, 256 k-points) to 2.3 min (32 atoms, 128 k-points) on 16 vCPUs, summing to 2.2 h.", "Our DFT code, r²SCAN DFPT permittivity and Born charges with their ground state (16 atoms, 144 k-points, further k-points of its own for the field's response): 3.2 min on 16 vCPUs (Intel Xeon).", "phonopy, phonon spectrum and thermal properties from given force constants (16 atoms): 4 s on 4 vCPUs (AMD EPYC).", "phonopy, phonon density of states from given force constants (16 atoms): 2 s on 4 vCPUs (AMD EPYC).", "Together these used 36 vCPU-hours."]}}